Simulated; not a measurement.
{"formula": "MgMn6Si6", "space_group": "P6/mmm", "property": "relaxed structure and formation energy", "method": {"name": "r²SCAN", "program": "dft", "known_error": "On magnetic metals in our tests, it missed measured formation enthalpies by 0.08 eV per atom and volumes by 2% on average. Its competing phases and elements may have used any of our builds. Put on one zero, their energies agreed within 0.13 meV per atom in nine of ten, but about one magnetic run in fifty ended in another state."}, "notes": ["A learned potential took the relaxation's first steps, and DFT finished it. No distortion of lower symmetry was looked for, except any that an order of spins or orbitals brings, so the crystal may be unstable against one.", "The hull is built from a list of measured and predicted phases of these elements, in the same method. Most of those were relaxed by a learned potential and then loosely by DFT, which in a few left the potential's cell as it was.", "In our tests the cohesive energies of 22 transition metals missed by 0.4 eV per atom on average, and a compound carries its elements' errors in proportion.", "The states at the Fermi level are averaged over about 0.1 eV.", "A label such as Si1 counts that element's sites, in the structure's order.", "The formation energy is relative to hcp Mg, antiferromagnetic δ-Mn (lower in r²SCAN than its usual form) and diamond Si.", "Our list of phases has no other structure of this formula, so none was compared.", "r²SCAN can give a metal moments that are too large, or that the real one lacks, and can choose the wrong order."], "structure": {"cell": {"a": 5.014, "c": 7.799}, "sites": [["Mg", "1a", 0, 0, 0], ["Mn", "6i", 0.5, 0, 0.2515], ["Si", "2c", "1/3", "2/3", 0], ["Si", "2d", "1/3", "2/3", 0.5], ["Si", "2e", 0, 0, 0.3427]], "relaxed_in": "r²SCAN", "before_relaxation": {"source": "a guess, made by putting other elements into another crystal's structure, and relaxing or resizing it with learned potentials", "space_group": "P6/mmm", "cell": {"a": 4.973, "c": 7.825}, "sites": [["Mg", "1a", 0, 0, 0], ["Mn", "6i", 0.5, 0, 0.2504], ["Si", "2c", "1/3", "2/3", 0], ["Si", "2d", "1/3", "2/3", 0.5], ["Si", "2e", 0, 0, 0.344]]}}, "values": {"formation_energy_eV_per_atom": -0.249, "energy_above_hull_meV_per_atom": 75, "cohesive_energy_eV_per_atom": 4.03, "band_gap_eV": 0.0, "states_at_fermi_level_per_eV_per_atom": 0.44, "unenhanced_sommerfeld_coefficient_mJ_per_K2_per_mol_of_atoms": 1.03, "density_g_per_cm3": 5.11, "volume_Å3_per_atom": 13.06, "magnetic_order": "antiferromagnetic", "kind_of_order_is_decided_in_this_method": true, "net_moment_μB_per_formula_unit": 0.0, "dimensions_of_bonding": 3, "is_polar": false, "nearest_neighbours_Å": {"Mn–Si": 2.42, "Si–Si": 2.45, "Mg–Si": 2.67}, "neighbours": {"Mg": "8 Si (2 at 2.67 and 6 at 2.89 Å)", "Mn": "6 Si (2 at 2.42, 2 at 2.44 and 2 at 2.61 Å) and 4 Mn at 2.51 Å", "Si1": "6 Mn at 2.44 Å, 3 Mg at 2.89 Å and 3 Si at 2.89 Å", "Si2": "6 Mn at 2.42 Å and 3 Si at 2.89 Å", "Si3": "1 Si at 2.45 Å, 6 Mn at 2.61 Å and 1 Mg at 2.67 Å"}, "shortest_distances_of_other_pairs_Å": {"Mg–Mn": 3.18}, "lowest_mixture_of_other_formulas": [{"formula": "MnSi", "space_group": "P2_13", "share_of_atoms": 0.731, "formation_energy_eV_per_atom": -0.332, "structure_is_from": "the Materials Project"}, {"formula": "Mn5Si3", "space_group": "P6_3/mcm", "share_of_atoms": 0.154, "formation_energy_eV_per_atom": -0.378, "structure_is_from": "the Materials Project"}, {"formula": "Mg2Si", "space_group": "Fm-3m", "share_of_atoms": 0.115, "formation_energy_eV_per_atom": -0.204, "structure_is_from": "the Materials Project"}], "energy_above_that_mixture_meV_per_atom": 75}, "notes_on_the_results": {"notes": ["The relaxed crystal is itself among the listed phases, one built by analogy with a form of MgMn₆Ge₆."]}, "run_times": {"relaxation_and_ground_state": ["The learned potential PET-OMat, first guess at the structure, which DFT may not use (13 atoms): 9 s on 4 vCPUs (AMD EPYC).", "r²SCAN single point, 8 runs (13 atoms): from 9 s (320 k-points, light settings) to 28 s (384 k-points, spin-polarised, light settings) on 4 vCPUs (Intel Xeon), summing to 2.5 min.", "r²SCAN single point, 20 runs (spin-polarised): from 6 s to 41 s (both of those: 13 atoms, 320 k-points, light settings) on 16 vCPUs, summing to 5.7 min.", "r²SCAN relaxation, 5 runs (spin-polarised): from 13 s (13 atoms, 320 k-points, 6 steps) to 49 s (26 atoms, 120 k-points, 6 steps) on 16 vCPUs, summing to 2.0 min.", "r²SCAN single point with band energies (26 atoms, 400 k-points, bands at 87 k-points, spin-polarised): 31 s on 16 vCPUs (AMD EPYC).", "Together these used 2.4 vCPU-hours."]}}